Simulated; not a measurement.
{"formula": "UNi4In", "space_group": "F-43m", "property": "orbital make-up of the electronic states", "method": {"name": "r²SCAN, with Löwdin's projections of the states", "program": "our DFT code", "known_error": "In our tests on 61 crystals, our DFT code and VASP agreed within 0.05 eV on a centre and 1 point on a share nine times in ten, but another choice of orbitals often changes a share by 10 to 60% of itself, and typically moves a centre by 0.1 eV, or by 0.3 for an early metal's d and 0.7 for a metal's p."}, "notes": ["Our DFT code projects the states on free atoms' orbitals, made orthogonal by Löwdin's method, and our own script averages over energy, so counts and shares are approximate.", "A shell's centre is the mean energy of the middle 80% of its filled states, over all its element's atoms, and its marks are the means around their 10% and 90% points. Its count includes its share of the bonds, so a formally empty shell has one too.", "Energies are from the Fermi level, and states are counted down to −12 eV, or −17 for U 6d, In 5s and In 5p. A shell may have gaps between its marks, so its centre is a mean and needn't be a level. Weight in a distant band can pull a mark far out, and the centre too.", "In reality the 5f states of U are much changed by spin–orbit coupling and by correlation, which are left out, so their figures are only a rough guide.", "Densities of states are of both spins, and are converged to about 5%, except beside narrow peaks and in dips. Those at the Fermi level are averaged over about 0.1 eV, so beside a steep edge they take in its tail.", "The rest of the states lies in shells that aren't named, such as most elements' outer s, or in no orbital, as between the atoms. Most metals' empty p shells aren't projected on, so their neighbours' counts and shares take in part of that weight.", "The d shell of U is wide enough to take in part of the neighbours' states, so its weight in the filled states and at the Fermi level can be too high.", "These states are calculated without spin–orbit coupling, which would split In 5p.", "The remaining notes are on the crystal's structure and ground state.", "A partly filled 5f shell has several states in r²SCAN, and a calculation can end in one that is up to 0.1 eV per atom above the lowest, with another gap and another ranking of the magnetic orders. In our tests, r²SCAN's volumes for metals with moments on uranium ran from 4% too small to 7% too large.", "DFT can miss strong correlation in the 5f bands of uranium, so the real states at the Fermi level may be quite different.", "r²SCAN can give a metal moments that are too large, or that the real one lacks, and can choose the wrong order."], "caution": "The crystal's structure or ground state is in some doubt; see the notes after the results.", "values": {"filled_shells": {"U 6d": {"electrons_per_atom": 3.4, "centre_eV": -3.38, "lower_mark_eV": -6.3, "upper_mark_eV": -1.2}, "U 5f": {"electrons_per_atom": 2.9, "centre_eV": -0.95, "lower_mark_eV": -2.9, "upper_mark_eV": -0.1}, "Ni 3d": {"electrons_per_atom": 8.8, "centre_eV": -2.02, "lower_mark_eV": -3.5, "upper_mark_eV": -0.8}, "In 5s": {"electrons_per_atom": 1.1, "centre_eV": -6.27, "lower_mark_eV": -8.1, "upper_mark_eV": -1.6}, "In 5p": {"electrons_per_atom": 2.1, "centre_eV": -3.49, "lower_mark_eV": -5.9, "upper_mark_eV": -0.7}}, "states_at_the_fermi_level_per_eV_per_atom": 0.96, "mean_states_per_eV_per_atom_in_ranges_from_the_fermi_level": {"−1.5 to 0 eV": 1.79, "−0.3 to 0 eV": 1.26, "0 to 0.3 eV": 0.71, "0 to 1.5 eV": 1.0}, "shares_at_the_fermi_level_percent": {"Ni 3d": 55, "U 5f": 27, "In 5p": 7, "U 6d": 6, "the rest": 5}, "states_at_the_fermi_level_per_eV_per_atom_of_its_element": {"U 6d": 0.33, "U 5f": 1.57, "Ni 3d": 0.79, "In 5s": 0.014, "In 5p": 0.39}}, "structure": {"cell": {"a": 7.005}, "sites": [["U", "4a", 0, 0, 0], ["Ni", "16e", 0.6238, 0.6238, 0.6238], ["In", "4c", 0.25, 0.25, 0.25]], "relaxed_in": "r²SCAN", "starting_structure": "a calculated one from the Materials Project"}, "ground_state": {"method": "r²SCAN", "program": "our DFT code", "energy_above_hull_meV_per_atom": 1, "magnetic_order": "antiferromagnetic", "kind_of_order_is_decided_in_this_method": false}, "notes_on_the_results": {"notes": ["Within 1.5 eV of the Fermi level the density of states, per eV and atom and averaged over about 0.1 eV, is highest (3.45) at −1.35 eV. It stays above half of that from −2.83 to −0.78 eV, which reaches beyond those 1.5 eV. Within 1.5 eV of the Fermi level it is lowest (0.35) at +0.95 eV.", "The remaining notes are on the crystal's structure and ground state.", "The ground state's moments on uranium are the spins alone, without the orbital moments that spin–orbit coupling brings. The real moments on uranium, and their order, may be quite different, and in many such metals they vanish.", "The magnetic order is undecided, since the lowest states are too close to rank with confidence.", "In its magnetic order, a distortion strains the crystal by up to 0.4%, which is averaged out in the structure that is given."]}, "run_times": {"this_property": ["Our DFT code, r²SCAN single point with density of states (12 atoms, 245 k-points, 1,690-point k-mesh for the density of states, spin-polarised): 2.2 min on 16 vCPUs (Intel Xeon)."]}}